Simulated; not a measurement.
{"formula": "Rb2Na3I5", "space_group": "C2/m", "property": "Bader charges", "method": {"name": "r²SCAN+rVV10, with Bader's analysis of the density", "program": "our DFT code", "known_error": "In our tests on over 100 crystals, our DFT code's and VASP's mean charges of an element differed by 0.01 e in the median, and by about 0.3 e at most, in perchlorates, where our DFT code's match a calculation with all the electrons."}, "notes": ["A Bader charge is not an oxidation state: in a salt it's usually smaller, and in an alloy it also counts how the atoms share the space.", "Our own script averages the atoms' charges, and gives any maximum of the density on a bond between two like atoms of a non-metal or metalloid to those atoms.", "The values leave out spin–orbit coupling.", "The remaining notes are on the crystal's structure and ground state.", "The gap of a halide in r²SCAN+rVV10 is typically 25 to 35% too narrow, by our tests.", "With spin–orbit coupling a gap in r²SCAN+rVV10 is usually too narrow, so it needn't be nearer the real one than the gap without."], "values": {"mean_charges_e": {"Rb": 0.83, "Na": 0.86, "I": -0.85}, "mean_basin_volumes_Å3": {"Rb": 30.1, "Na": 10.7, "I": 59.5}}, "structure": {"cell": {"a": 16.89, "b": 4.74, "c": 12.089, "beta": 125.18}, "sites": [["Rb", "4i", 0.1711, 0, 0.767], ["Na", "2a", 0, 0, 0], ["Na", "4i", 0.3862, 0, 0.6256], ["I", "2d", 0, 0.5, 0.5], ["I", "4i", 0.1942, 0, 0.3079], ["I", "4i", 0.4116, 0, 0.0832]], "relaxed_in": "r²SCAN+rVV10", "starting_structure": "a calculated one from the Alexandria database"}, "ground_state": {"method": "r²SCAN+rVV10", "program": "our DFT code", "energy_above_hull_meV_per_atom": 22, "magnetic_order": "none"}, "run_times": {"this_property": ["Our DFT code, r²SCAN+rVV10 single point with Bader charges (10 atoms, 108 k-points): 6 s on 16 vCPUs (AMD EPYC)."]}}